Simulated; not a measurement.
{"formula": "CsPbBiI6", "space_group": "P312", "property": "refractive index and optical absorption", "method": {"name": "r²SCAN+rVV10 by independent particles, moved to HSE06's gap, without excitons, local fields, phonons or spin–orbit coupling", "program": "dft", "known_error": "In our tests on 54 crystals with direct gaps over 1.2 eV, it missed the refractive index measured below the gap by 3% on average, while Abbe numbers were about a quarter too high, and absorption near the edge was often only half the measured."}, "notes": ["If p, d or f levels of Pb, Bi and I form a band edge, spin–orbit coupling mixes them, which can brighten a weak or forbidden transition, though not one that parity forbids.", "The onsets share the error of HSE06's gap. In our tests on ten halides of Tl or Pb, HSE06 without spin–orbit coupling missed the measured gap by 0.3 eV on average, either way.", "In our tests on five halides of Tl or Pb, HSE06's gap with the coupling was 0.4 to 1.0 eV narrower than the measured one.", "Coordinates of k are in the reciprocal axes of the conventional cell.", "The remaining notes are on the crystal's structure and ground state.", "Without spin–orbit coupling, the gap in r²SCAN+rVV10 of a compound of Pb, Bi or Po can be far wider than the real one, as it is in PbTe and Bi₂Te₃.", "With spin–orbit coupling a gap in r²SCAN+rVV10 is usually too narrow, so it needn't be nearer the real one than the gap without."], "caution": "Some of these results are doubtful; see the notes after them.", "structure": {"cell": {"a": 8.166, "c": 7.883}, "sites": [["Cs", "1a", 0, 0, 0], ["Pb", "1d", "1/3", "2/3", 0.5], ["Bi", "1f", "2/3", "1/3", 0.5], ["I", "6l", 0.3893, 0.0122, 0.7373]], "relaxed_in": "r²SCAN+rVV10", "starting_structure": "a calculated one from the Alexandria database"}, "values": {"refractive_index_at_long_wavelengths": 2.2, "electronic_permittivity": 4.82, "refractive_index_at_589_nm": 2.36, "refractive_index_at_589_nm_by_polarisation": {"across c": 2.37, "along c": 2.34}, "birefringence_at_long_wavelengths": 0.01, "birefringence_at_589_nm": 0.024, "abbe_number": 9.3, "onset_of_direct_absorption_at_1_per_μm_eV": 3.43, "onset_above_band_gap_eV": 0.18, "onset_of_direct_absorption_at_10_per_μm_eV": 3.66, "direct_absorption_at_589_nm_per_μm": 0, "efficiency_of_an_ideal_solar_cell_0.5_μm_thick_by_direct_absorption_percent": 1.7}, "ground_state": {"method": "r²SCAN+rVV10", "program": "dft", "energy_above_hull_meV_per_atom": 57, "magnetic_order": "none"}, "notes_on_the_results": {"notes": ["Every transition is moved up by 0.42 eV, which makes the least direct gap 3.27 eV, as in HSE06. The band gap in HSE06 is 3.25 eV, and without phonons nothing is absorbed between the two.", "The transition across r²SCAN+rVV10's least direct gap, at a point near k = (0.33, 0.33, 0.26), is weak: its Kane energy 2|p|²/m is 0.07 eV, as a mean over polarisations (0.00 across c and 0.20 along c). The first transition at that point whose mean Kane energy is 1 eV or more lies 0.28 eV higher.", "The polarisations' onsets lie close together: their spread, from where one reaches 1 per μm to where all do, is 0.07 eV.", "Up to 10 eV, the mean ε₂, smoothed by 0.1 eV, has peaks of 11 at 4.2 eV and 4.0 at 8.6 eV.", "Spin–orbit coupling, which is left out, narrows the least direct gap by 1.03 eV, and may move the onsets by as much. The Abbe number would be lower, with the edge so near to blue light. A solar cell's efficiency could be far from this one."]}, "run_times": {"this_property": ["HSE06 single point with band energies (9 atoms, 3×3×3 k-mesh, bands at 6 k-points): 91 s on 16 vCPUs (Intel Xeon).", "r²SCAN+rVV10 single point with independent-particle optics (9 atoms, 4×4×4 k-mesh, 144 bands, k·p interpolation between the k-points): 96 s on 4 vCPUs (Intel Xeon).", "r²SCAN+rVV10 single point with independent-particle optics (9 atoms, 4×4×4 k-mesh, 1 k-point for the optics, 28 empty bands): 61 s on 4 vCPUs (Intel Xeon).", "Together these used 35 vCPU-minutes."]}}